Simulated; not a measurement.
{"step": "SiHI3* → SiHI2* + I*", "face": "tetragonal MoSi₂(110)", "about": "Part of a network of reactions for the thermal atomic layer deposition of MoSi2 on itself. The slab was cut from the crystal at rev-vdW-DF2's lattice (a = 3.215, c = 7.867 Å), and is 6.8 Å thick, with its lowest 50% of atoms held and Mo and Si outermost. In rev-vdW-DF2 its surface energy is 8% above that of the lowest face that was tried, (112), at chemical potentials midway between those of the film's equilibria with its two neighbouring solids. In rev-vdW-DF2's tests of this slab with Cl, CO and an adatom, a finer k-mesh than the energies' moved an energy of adsorption by up to 0.005 eV (0.2%), a wider cell (where the site was the same) by 0.007 eV (0.3%), and more held layers by 0.04 eV (2.1%), where the percentages are of those energies' mean size. The film is taken to be this form of the crystal, though it may grow in another, or be amorphous.", "method": "Plane-wave PAW DFT in our DFT code. rev-vdW-DF2 made the structures and vibrations, from starts that learned potentials proposed, and r²SCAN+rVV10, optB88-vdW and RPBE are single points on those structures. optB88-vdW is close kin to rev-vdW-DF2, so their agreement shows little, and RPBE has no dispersion, so it binds large fragments too weakly. A star marks what is adsorbed. Each fragment is alone in its cell on a clean face, where a film that grows is crowded and rough. Energies are electronic, with no zero-point energy unless they say so. The slab is Mo28Si56, with its lowest 42 atoms held, in a cell of 1.25 nm² by 25 Å, with a dipole correction. Its k-mesh is 2×2 shifted for structures and 3×3 for energies, which are extrapolated from a Gaussian smearing of 0.2 eV. Each energy had a search for lower electronic states. rev-vdW-DF2's also tested for a magnet, and the other methods have spin only where it found one. Wavenumbers are with the slab held still, so by the reduced mass the stretch of a bond to one of its atoms is too low, by up to about half where that atom is much the lighter. Reactants and products are each at their lowest found, and apart, from runs that aren't among those timed here. For a metal complex that any cycle doses, a whole silane, H2, O2, O3 and N2O, that is only among the forms in which it lands from the gas. Free molecules and solids were relaxed in rev-vdW-DF2 too, in cells and meshes of their own, and each method has one cutoff for them and the slab. Atoms count as bonded within 1.22 times the sum of their covalent radii plus 0.1 Å, and hollows of different stacking aren't told apart.", "search": "The learned potential PET-MAD began 18 scans and 40 guesses with the bonds half made, and refined the lowest, which it also tried at 24 other places. Another learned potential climbed from 32 copies of the lowest tops. DFT tried 4 of the lowest paths, and a lower one may exist. Moves between sites and conformers are taken to be faster than the step. One calculator jumped between all these structures, which is the likely cause of any warning on its trajectory's energy.", "known_errors": ["Against 15 barriers of small molecules on Ru, Rh, Ir and NiAl, derived from measurements (three are those of functionals that match molecular beams, one of them RPBE), the mean absolute error was 0.41 eV (46% of the mean size) in rev-vdW-DF2, 0.50 (55%) in r²SCAN+rVV10, 0.35 (39%) in optB88-vdW and 0.16 (18%) in RPBE. On average rev-vdW-DF2 put the 7 from the gas 0.56 eV (77%) too low, the 5 splittings on the surface 0.29 eV (31%) too low and the 3 recombinations 0.28 eV (22%) too high. In rev-vdW-DF2, 29 differences between them of over 0.2 eV (0.87 on average) were 58% off, and 86% had the right sign. So rev-vdW-DF2 missed our pass mark (0.2 eV and 25%, with differences under 50% off and 85% right in sign). RPBE met it. Trends between faces are barely tested. No measured case had a halogen, a precursor or a large ligand, or was on Mo or a silicide.", "A random 162 steps were searched again on PET-MAD alone, about three times as hard and from another seed. In rev-vdW-DF2 its top was over 0.1 eV lower (about 14% of a typical barrier) in 24, and that much higher in 11. Only 10 of the lower ones were converged saddles that lead to the products, and those were at most 0.5 eV lower.", "As a test of the program alone, VASP made r²SCAN+rVV10 single points on the same structures for 1099 steps of smaller fragments without spin. Its barriers differed from our DFT code's by a mean 0.004 eV (0.6% of their mean size), and by at most 0.03."], "outcome": "The top is a saddle that was converged on DFT's forces, with a negative curvature along its mode. DFT relaxations from its two sides gave the structures before and after it. Those could stop at 0.05 eV/Å, so either may be a shelf and no true minimum.", "top_above_the_reactants_eV": {"rev-vdW-DF2": 0.32, "r²SCAN+rVV10": 0.31, "optB88-vdW": 0.31, "RPBE": 0.3, "range": "0.02 eV, 6% of their mean size (0.01 eV without RPBE)"}, "top_above_the_free_molecule_eV": {"rev-vdW-DF2": -2.76, "r²SCAN+rVV10": -2.68, "optB88-vdW": -2.76, "RPBE": -1.12, "range": "1.64 eV, 70% of their mean size (0.08 eV without RPBE)", "signs": "agree"}, "reaction_energy_eV": {"rev-vdW-DF2": -0.62, "r²SCAN+rVV10": -0.61, "optB88-vdW": -0.57, "RPBE": -0.62, "range": "0.05 eV, 8% of their mean size (0.05 eV without RPBE)", "signs": "agree"}, "rates": {"about": "By transition-state theory, at kT/h over the highest in free energy of the top and the two sides, with no tunnelling, diffusion or count of equivalent paths. Where two fragments meet, a constant is per site, and is to be multiplied by both coverages. The adsorbate's atoms vibrate harmonically on a rigid slab, with imaginary modes and those under 50 cm⁻¹ raised to that, which understates the entropy of what is loosely bound.", "°C": [200, 300, 400], "forward": {"rev-vdW-DF2_zero_point_change_to_the_top_eV": -0.02, "rev-vdW-DF2_prefactor_over_the_top_at_300_°C_per_s": "3.3e+12", "log10_rate_constant_per_s": {"rev-vdW-DF2": [9.3, 9.9, 10.3], "r²SCAN+rVV10": [9.4, 9.9, 10.3], "optB88-vdW": [9.3, 9.9, 10.3], "RPBE": [9.5, 10.0, 10.4], "range": [0.2, 0.1, 0.1], "range_without_RPBE": [0.1, 0.0, 0.0]}}, "backward": {"rev-vdW-DF2_zero_point_change_to_the_top_eV": 0.01, "rev-vdW-DF2_prefactor_over_the_top_at_300_°C_per_s": "1.7e+12", "log10_rate_constant_per_s": {"rev-vdW-DF2": [2.2, 4.0, 5.2], "r²SCAN+rVV10": [2.3, 4.1, 5.3], "optB88-vdW": [2.8, 4.4, 5.6], "RPBE": [2.4, 4.1, 5.3], "range": [0.6, 0.4, 0.4], "range_without_RPBE": [0.6, 0.4, 0.4]}}, "from_the_gas": {"about": "Of an ideal gas that is trapped at every collision, and then either leaves or takes this step, on 15 sites a nm².", "collisions_per_site_and_s_at_10_Pa": [4000.0, 3600.0, 3300.0], "log10_chance_per_collision": {"rev-vdW-DF2": [0.0, 0.0, 0.0], "r²SCAN+rVV10": [0.0, 0.0, 0.0], "optB88-vdW": [0.0, 0.0, 0.0], "RPBE": [0.0, 0.0, 0.0], "range": [0.0, 0.0, 0.0], "range_without_RPBE": [0.0, 0.0, 0.0]}}}, "in_rev-vdW-DF2": {"apart": {"SiHI3*": "I to 1 Mo (×3); Si to 1 Si", "I*": "I to 1 Mo", "SiHI2*": "I to 1 Mo (×2); Si to 1 Mo and 1 Si"}, "along_the_path": {"before": {"eV_against_the_top_on_the_structures_mesh": -0.33, "parting_I1–Si2_Å": 2.69, "bonded": "I to 1 Mo (×3); Si to 1 Si"}, "top": {"eV_against_the_top_on_the_structures_mesh": 0.0, "parting_I1–Si2_Å": 3.67, "bonded": "I to 1 Mo (×3); Si to 1 Si"}, "after": {"eV_against_the_top_on_the_structures_mesh": -0.83, "parting_I1–Si2_Å": 3.62, "bonded": "I to 1 Mo and 1 Si (×2); Si to 2 Mo and 2 Si; I to 1 Mo"}}, "at_the_top": {"bonds_to_the_slab_Å": {"I1–Mo(s)": [2.88], "Si2–Si(s)": [2.36], "I4–Mo(s)": [2.94], "I5–Mo(s)": [2.91]}, "own_bonds_Å": {"Si2–H3": 1.5, "Si2–I4": 2.58, "Si2–I5": 2.57}, "bader_charge_e": -0.73, "bader_charges_e": {"I1": -0.44, "Si2": 1.09, "H3": -0.61, "I4": -0.39, "I5": -0.38}, "work_function_eV": {"clean": 4.45, "with_it": 4.57}, "d_band_centre_of_the_bonded_atoms_when_clean_eV": -0.11, "largest_move_of_a_slab_atom_Å": 0.22, "wavenumbers_cm-1": "16i 22 27 39 46 82 84 89 104 207 262 289 550 615 2103", "structure_Å": "I1 0.00 0.00 2.69; Si2 1.29 -3.43 2.56; H3 0.97 -2.64 3.79; I4 3.80 -3.96 2.89; I5 -0.22 -5.50 2.84; Mo(s) 0.38 -0.79 -0.06; Si(s) 1.23 -3.26 0.21; Mo(s) 3.87 -3.84 -0.05; Mo(s) -0.46 -5.35 -0.06"}}, "notes": ["Past the top further bonds part, to give SiH* + 3 I*, so the path doesn't end at the equation's products, and any backward rate follows only from detailed balance."], "doubts": ["Some of these results are doubtful; see the notes after them."], "notes_on_the_results": {"doubts": ["On PET-MAD the molecule broke as it landed in 72 of 112 tries, so it probably also has a faster way to split than this one."]}, "run_times": ["a search for a fragment's poses with the learned potential PET-MAD (89 atoms): 1,050 s on 16 vCPUs (Intel Xeon).", "a search for a step's saddles with the learned potential PET-MAD (89 atoms): 1,202 s on 16 vCPUs (AMD EPYC).", "rev-vdW-DF2 search for a saddle and its ends in our DFT code, with the learned potential PET-MAD choosing the steps, 5 runs (89 atoms): 442 to 4,139 s each on 16 vCPUs (AMD EPYC, Intel Xeon).", "rev-vdW-DF2 relaxation of a slab in our DFT code (84 atoms): 23 s on 16 vCPUs (AMD EPYC).", "rev-vdW-DF2 single point on a slab in our DFT code, with a search for lower electronic states, 3 runs (84 to 89 atoms): 23 to 511 s each on 16 vCPUs (AMD EPYC, Intel Xeon).", "r²SCAN+rVV10 single point on a slab in our DFT code, with a search for lower electronic states, 2 runs (84 to 89 atoms): 89 to 439 s each on 16 vCPUs (AMD EPYC, Intel Xeon).", "optB88-vdW single point on a slab in our DFT code, with a search for lower electronic states, 2 runs (84 to 89 atoms): 34 to 117 s each on 16 vCPUs (AMD EPYC, Intel Xeon).", "RPBE single point on a slab in our DFT code, with a search for lower electronic states, 2 runs (84 to 89 atoms): 37 to 62 s each on 16 vCPUs (AMD EPYC, Intel Xeon).", "searches for saddles and their ends with a learned potential, and not DFT (89 atoms): 19 s on one shared H100.", "rev-vdW-DF2 force constants of an adsorbate by finite differences in our DFT code (89 atoms): 440 s on 16 vCPUs (AMD EPYC)."]}